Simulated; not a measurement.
{"title": "Selective deposition: the packing of a layer of Si(nPr)Cl₃ [trichloro(propyl)silane] on bare W(110)", "series": [{"series": "Selective deposition: a layer of Si(nPr)Cl₃ [trichloro(propyl)silane] on each surface", "what_changes": "the surface"}, {"series": "Selective deposition: a layer of each inhibitor on bare W(110)", "what_changes": "the inhibitor"}], "layer": "a layer of SiC₃H₇ and Cl from Si(nPr)Cl₃, held by Si–W bonds", "equation": "Si(nPr)Cl₃ → SiC₃H₇* + 3 Cl*", "notation": "A star marks what is bound to the surface. The bonds to the face that are named or listed are only those of each molecule's largest fragment.", "method": {"slab": "The slab was cut from the bulk crystal, with 4 atomic layers. The lowest 2 are held at the bulk's places. Its pattern was then repeated in a wider cell. For this record DFT relaxed all but the 42 held atoms of the slab's 84 (W₈₄), in a periodic cell of 12.94 by 12.94 Å at 118° (1.48 nm²) that is 25 Å high.", "dft": "Plane-wave PAW DFT, with a cutoff of 510 eV (around which the plane waves fade out), a 2×2 mesh of k-points shifted from Γ by 0.5 and 0.5 of a step, Gaussian smearing of 0.2 eV and a dipole correction. Each gas is one molecule in a box, at the same cutoff. Structures were converged on r²SCAN+rVV10's own forces, nearly always to 0.04 eV/Å, and to 0.1 unless a doubt says otherwise, by our optimiser, in which a learned potential only chooses the next point. Each energy is then a single point with a search for lower electronic states, magnetic ones included. The values in optB88-vdW, rev-vdW-DF2 and RPBE are such single points on r²SCAN+rVV10's structures, and not those methods' own minima or saddles. RPBE has no dispersion term, so can put a state that dispersion binds, as it does a large adsorbed molecule, far too high.", "form": "Its form is the product of a first reaction on the clean face: a reaction in which its Si–Cl bond parts. Our rule on r²SCAN+rVV10's rates picked it as the likeliest to last, of the forms that were calculated.", "search": "Molecules were added one at a time, from 309 starts in all, which the potential PET-MAD (PET-MAD-S 1.6, learned from r²SCAN without spin), with D3(BJ) added, relaxed and ranked. The molecules could change their sites, and evenly spaced starts were tried too. The best were also annealed from 450 K with a second learned potential. At each listed coverage DFT took a few steps from the best few of each search, and relaxed the lowest. A lower packing may exist.", "lower_forms": "In r²SCAN+rVV10, the search for a precursor's reactions on this layer found the cell with 2 molecules 0.10 eV lower. DFT relaxed each such form, in which molecules or protons have moved. The energies below are the lowest forms', but the structures, their other properties and the run times are the first search's. RPBE wasn't run on all those forms, so some energies lack it."}, "known_errors": ["This method's transition states missed our check against measurements: r²SCAN+rVV10 put 18 of 19, mostly of small molecules on silicon and metals, lower against the gas than experiments do, and was off by 0.38 eV on average (76% of their mean size, or 3.7 decades in a rate at 250 °C), and rev-vdW-DF2 by 0.30 eV (59%). A second check judged r²SCAN+rVV10's mean errors by pass marks that we fixed beforehand. Its measurements are mostly of small molecules, and its desorptions mostly of weakly bound ones, near 200 K. The 55 free-energy barriers to desorption from metals were 22% off, mostly too high, which passes, but is no better than guessing one value for all (rev-vdW-DF2 was 30% off, mostly too low, and misses). Without Au and Ag r²SCAN+rVV10's error is 32%, which would miss. The 31 on bare oxides and graphite were 18% off, which passes (rev-vdW-DF2 was 29% off, and misses). The 20 prefactors of desorption were 1.5 decades off, mostly too high, which only just passes, but is no better than guessing one value for all. The 16 free-energy barriers to a first reaction on metals were 26% off, mostly too low, which misses (rev-vdW-DF2 was 26% off, mostly too low, and misses). The 14 free-energy barriers to a layer's decomposition on metals were 51% off, mostly too high, which misses, and is no better than guessing one value for all (rev-vdW-DF2 was 50% off, and misses). The worst was four times too high, in a perfect layer that left its fragments no free site, and 3 more layers gave no value. The 10 chances that a precursor reacts at a collision were 4.2 decades off, too high in 8, which misses, and is no better than guessing one value for all (rev-vdW-DF2 was 4.0 decades off, too high in 8, and misses). About half of those references are our estimates from the dose that saturates a face, whereas the calculation is for its best site. The 12 chances that H₂ or CH₄ reacts at a collision with a metal were 1.6 decades off, too high in 12, which passes (rev-vdW-DF2 was 1.0 decades off, too high in 10, and passes). The 43 full layers' densities were 27% off, which misses. On metals the outcome was right for 42 of 43 molecules that react on heating, and 18 of 27 that leave whole, which misses. Another 5 of its slowest cases hadn't ended. No rate was checked for a precursor of Mo, Ru or Hf, on a native oxide, or for any precursor on a layer.", "Of 30 random early layers that were searched again, twice as hard and from another seed, 28 (nine on conductors) were compared in r²SCAN+rVV10, as the other two had since been given another form. The full layer's count changed in 10 (36%), by one molecule in seven and by two in three, so its density is rough. At the same coverage the mean energy of adding moved by 0.05 eV on average (4% of its mean size), either way. The first molecule's moved by over 0.1 eV in five, and by 0.69 eV (32%) at most.", "Every molecule takes one form, that of the first on the clean face, and counts only if it lies about as close to the face as that. Later reactions, such as further bonds to the face or cross-links, are left out, as are the barriers to adding each molecule. The cell holds a whole number of molecules, so the density comes in steps of 0.67 per nm². A real layer has disorder and gaps that so small a cell can't show.", "Energies are electronic ones, extrapolated to no smearing, with no zero-point, thermal or entropy terms and no spin–orbit coupling. They hold for this slab and coverage, and the slab's size wasn't varied for this case.", "These are calculated steps on ideal slabs, and no forecast of whether or where a film grows, even where the methods agree. A rule that we built on such steps called 22 of 50 published cases of selective deposition rightly (44%), where always saying “no selectivity” gets 25."], "coverages": {"about": "An energy of adding is the equation's, for each molecule that was added since the row before, and is negative where that is favourable. Heights are those of each molecule's top atom above the clean face's four highest heavy atoms. The hidden share and the widest opening (a circle's diameter) are of the molecules' van der Waals spheres, seen from straight above. The spacing is the mean distance to the nearest molecule's foot. Charges are Bader's, for each molecule's largest fragment. All but the energies are r²SCAN+rVV10's.", "in_order": [{"molecules": 0, "per_nm2": 0.0, "dipole_e_Å": 0.07, "work_function_eV": 4.96}, {"molecules": 1, "per_nm2": 0.7, "energy_of_adding_eV": {"r²SCAN+rVV10": -5.49, "rev-vdW-DF2": -4.98, "optB88-vdW": -4.84, "RPBE": -3.12}, "bonds_to_the_face": {"Si–W": {"for_each_molecule": 4.0, "mean_Å": 2.63}}, "heights_Å": [5.3], "spacing_Å": 12.9, "hidden_share": 0.37, "widest_opening_Å": 5.5, "charge_e": -0.25, "dipole_e_Å": 0.53, "work_function_eV": 4.39}, {"molecules": 2, "per_nm2": 1.3, "is": "the full layer", "bonds_to_the_face": {"Si–W": {"for_each_molecule": 4.0, "mean_Å": 2.63}}, "heights_Å": [5.3, 6.1], "spacing_Å": 4.2, "hidden_share": 0.71, "widest_opening_Å": 2.8, "charge_e": -0.21, "dipole_e_Å": 0.79, "work_function_eV": 4.08}, {"molecules": 3, "per_nm2": 2.0, "is": "one more than the full layer", "bonds_to_the_face": {"Si–W": {"for_each_molecule": 4.0, "mean_Å": 2.61}}, "heights_Å": [5.6, 5.6, 6.6], "spacing_Å": 4.2, "hidden_share": 0.9, "widest_opening_Å": 2.4, "charge_e": -0.09, "dipole_e_Å": 0.96, "work_function_eV": 3.87}]}, "full_layer": {"criterion": "By our own criterion the layer is full once further molecules would each gain over 0.9 eV less than the first, on average. That is, roughly and within bounds of our own, how much more weakly a molecule could bind and still be taken up and stay at 200 °C.", "molecules": 2, "per_nm2": 1.3, "count_by_each_method_among_the_listed_coverages": {"r²SCAN+rVV10": 2, "rev-vdW-DF2": 2, "optB88-vdW": 2}}, "values": [{"quantity": "the energy of adding the first molecule", "eV": {"r²SCAN+rVV10": -5.49, "rev-vdW-DF2": -4.98, "optB88-vdW": -4.84, "RPBE": -3.12}, "agreement": "The slab's 3 methods with dispersion agree on the sign, and span 0.65 eV, or 12% of r²SCAN+rVV10's value. RPBE, without dispersion, has the same sign as r²SCAN+rVV10."}, {"quantity": "the mean energy of adding a molecule, up to the full layer", "eV": {"r²SCAN+rVV10": -5.4, "rev-vdW-DF2": -4.91, "optB88-vdW": -4.78}, "agreement": "The slab's 3 methods with dispersion agree on the sign, and span 0.62 eV, or 11% of r²SCAN+rVV10's value."}], "notes": ["On a 3×3 mesh of k-points, r²SCAN+rVV10 moves the first molecule's energy by -0.13 eV (2%).", "On a 3×3 mesh of k-points, r²SCAN+rVV10 moves the full layer's mean energy by -0.05 eV (1%).", "rev-vdW-DF2's values are less sure, since the program warned of the cell with 3 molecules (density in vacuum)."], "structure": {"about": "The full layer as r²SCAN+rVV10 relaxed it, in Å, without the hydrogens on carbon. The vacuum lies along +z.", "cell_in_the_plane": [[12.94, 0.0], [-5.99, 11.47]], "molecules": ["Si 3.53 5.93 14.49; C 1.67 7.42 16.91; C 2.02 5.93 16.94; C 3.40 5.64 16.35; Cl -1.51 9.65 14.58; Cl 1.65 2.49 14.63; Cl 5.89 3.37 14.56", "Si 5.82 9.44 14.47; C 6.52 11.25 18.23; C 6.50 11.02 16.72; C 5.83 9.70 16.34; Cl -1.15 4.22 14.54; Cl 2.56 10.59 14.58; Cl -3.97 5.95 14.62"], "atoms_of_the_face_that_they_are_bonded_to": "W 2.38 3.91 12.70; W 2.08 6.59 12.63; W -0.61 8.17 12.66; W -0.76 10.97 12.61; W 4.99 2.10 12.63; W 4.92 4.89 12.71; W 4.67 7.61 12.78; W 1.88 9.23 12.62; W 7.74 0.53 12.62; W 7.55 3.23 12.63; W 7.36 6.02 12.60; W 4.36 10.41 12.71; W 9.97 4.32 12.71; W -3.10 7.13 12.61; W 7.20 8.71 12.61; W -0.08 -0.06 12.73; W -0.19 2.64 12.73; W -0.36 5.55 12.64; W -3.33 9.83 12.66; W 2.47 1.11 12.64"}, "run_times": ["search for a layer's packing with the learned potential PET-MAD and D3(BJ), 4 runs (98 to 140 atoms): 189 to 282 s each on 32 vCPUs (AMD EPYC).", "r²SCAN+rVV10 relaxation, with the learned potential PET-MAD choosing the steps, 3 runs (84 to 98 atoms): 91 to 158 s each on 16 vCPUs (AMD EPYC).", "r²SCAN+rVV10 single point, with a search for lower electronic states, 9 runs (84 to 126 atoms): 697 to 2,922 s each on 16 vCPUs (AMD EPYC, Intel Xeon).", "anneals by molecular dynamics, and relaxations with a learned potential, and not DFT, 3 runs (98 to 126 atoms): 56 to 187 s each on one shared H100.", "r²SCAN+rVV10 start of a relaxation, with the learned potential PET-MAD choosing the steps, 15 runs (98 to 126 atoms): 135 to 1,205 s each on 16 vCPUs (AMD EPYC, Intel Xeon).", "r²SCAN+rVV10 relaxation of a molecule in the DFT code, with the learned potential PET-MAD choosing the steps (14 atoms): 49 s on 8 vCPUs (AMD EPYC).", "r²SCAN+rVV10 single point of a molecule in the DFT code, with a search for lower electronic states (14 atoms): 61 s on 8 vCPUs (AMD EPYC).", "search for a layer's weakest molecule with the learned potential PET-MAD and D3(BJ) (112 atoms): 18 s on 16 vCPUs (Intel Xeon).", "rev-vdW-DF2 single point, with a search for lower electronic states, 5 runs (84 to 126 atoms): 492 to 1,573 s each on 16 vCPUs (AMD EPYC, Intel Xeon).", "optB88-vdW single point, with a search for lower electronic states, 5 runs (84 to 126 atoms): 441 to 995 s each on 16 vCPUs (Intel Xeon).", "RPBE single point, with a search for lower electronic states, 5 runs (84 to 126 atoms): 395 to 806 s each on 16 vCPUs (AMD EPYC, Intel Xeon).", "rev-vdW-DF2 single point of a molecule in the DFT code, with a search for lower electronic states (14 atoms): 22 s on 8 vCPUs (AMD EPYC).", "optB88-vdW single point of a molecule in the DFT code, with a search for lower electronic states (14 atoms): 67 s on 8 vCPUs (Intel Xeon).", "RPBE single point of a molecule in the DFT code, with a search for lower electronic states (14 atoms): 12 s on 8 vCPUs (AMD EPYC)."]}